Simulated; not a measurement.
{"formula": "Sc5CoZn4", "space_group": "P4/mmm", "property": "optical response and colour of a metal", "method": {"name": "r²SCAN", "program": "our DFT code", "known_error": "In our tests on 21 metals, its reflectance near 633 nm missed the measured one by 4 percentage points in the median, but by 19 to 28 in copper, TiN and AuAl₂, and in an earlier test by 38 in VN."}, "notes": ["The spectrum is that of independent particles, without local fields or spin–orbit coupling. The free electrons' damping isn't calculated, but taken as 0.1 eV. The transitions between bands are smeared by 0.1 eV, and their lifetimes, which would smooth peaks and dips, are left out.", "A reflectance is a flat surface's at normal incidence, and the colour is that of its mirror reflection in daylight. They and ε are means over polarisations. The film is free-standing and has that mean ε, and the sunlight is AM1.5G. The sphere is far smaller than the wavelength, and a value for a range is a mean over photon energy.", "These are the figures of the magnetic order that is given, and can change much with that order. The plasma energy and colour can be far off if the moments are false.", "The lowest plasmon is taken as the first energy at which ε₁ rises through zero with an ε₂ under 2, or under 5 if that zero is sharp. The strongest peak of energy loss can lie far higher. Over 8 eV ε₁ often grazes zero, so the plasmon can be many eV wide, and another zero could have counted. Its energy hasn't been tested against measurement.", "The remaining notes are on the crystal's structure and ground state.", "r²SCAN puts the magnetic metals Cr, Fe and Co too low in energy beside many of their compounds, so one that has been made can seem unstable, most of all where that element is among its competing phases.", "r²SCAN can give a metal moments that are too large, or that the real one lacks, and can choose the wrong order."], "caution": "The crystal's structure or ground state is in some doubt; see the notes after the results.", "structure": {"cell": {"a": 3.283, "c": 16.633}, "sites": [["Sc", "1a", 0, 0, 0], ["Sc", "2g", 0, 0, 0.2036], ["Sc", "2g", 0, 0, 0.4097], ["Co", "1d", 0.5, 0.5, 0.5], ["Zn", "2h", 0.5, 0.5, 0.1015], ["Zn", "2h", 0.5, 0.5, 0.3064]], "relaxed_in": "r²SCAN", "starting_structure": "a calculated one from the Alexandria database"}, "values": {"unscreened_plasma_energy_of_free_electrons_eV": 4.05, "least_unscreened_plasma_energy_over_polarisations_eV": 3.34, "polarisation_of_plasmon_and_onset": "across c", "lowest_plasmon_eV": 13.49, "interband_onset_eV": null, "reflectance_percent": {"450 nm": 46, "550 nm": 44, "633 nm": 46, "650 nm": 46}, "permittivity_at_633_nm": {"ε1": 2.8, "ε2": 15}, "interband_ε2": {"0.5 eV": 32, "0.75 eV": 13, "1 eV": 12, "1.25 eV": 12, "1.5 eV": 14, "2 eV": 14, "3 eV": 12, "5 eV": 7.7}, "colour_CIELAB": {"L*": 73, "a*": 1, "b*": -1, "C*": 1}, "sunlight_absorbed_by_an_opaque_piece_percent": 49, "daylight_through_a_10_nm_film_percent": 31, "width_of_hyperbolic_range_eV": 0.0, "absorption_of_a_small_sphere_in_water_um2_per_um3": {"400 to 700 nm": 16, "700 to 1350 nm": 8.9}, "mean_interband_ε2_from_800_to_2500_nm": 14}, "ground_state": {"method": "r²SCAN", "program": "our DFT code", "energy_above_hull_meV_per_atom": 3, "magnetic_order": "ferromagnetic", "kind_of_order_is_decided_in_this_method": false}, "repeats": [{"of": "a metal's optical spectrum", "report": ["Where the record gives no value, any figure that this repeat has for it isn't a value either.", "Optical spectrum by independent particles, in VASP with r²SCAN, on the structure that r²SCAN relaxed in our DFT code, without local fields or spin–orbit coupling. It takes from our DFT code what the highest bands add to ε₁. The free electrons' damping isn't calculated, but taken as 0.1 eV. VASP smears the transitions by 0.25 eV, against 0.1 in our DFT code, so more of the lowest ones' absorption can show at 0.5 eV.", "The free electrons' plasma energy is 3.84 eV (4.3 across c and 2.8 along c). The plasmon is given for light polarised across c, where the crystal conducts best. That polarisation's ε₁ first rises through zero at 1.21 eV, but with an ε₂ of 12 that is too damped to count as a plasmon. The lowest zero that is sharp, or has little loss, is the plasmon at 13.52 eV.", "The transitions between bands give a mean ε₂ of 52 at 0.5 eV, 13 at 1 eV, 14 at 2 eV, 12 at 3 eV and 7.7 at 5 eV. For light polarised across c, their ε₂ is already over 1 at 0.3 eV, the lowest energy that is looked at, so no onset is given. A clear window, in which it stays under 1 just above the plasmon, is looked for only where the plasmon lies under 5 eV.", "At 633 nm (1.96 eV) the mean ε is 3.0 + 15i, which carries no surface plasmon at this wavelength, so that the quality −ε₁/ε₂ counts as 0, and a flat surface reflects 45%, as a mean over polarisations. By axis it reflects 46% across c and 44% along c, a contrast of 3 points by the unrounded values.", "It reflects 45% at 450 nm, 45% at 550 nm and 45% at 650 nm. In daylight that is a lightness L* of 73, with a* = 1 (red is positive and green negative) and b* = 0 (yellow is positive and blue negative), for a chroma of 1.", "An opaque piece absorbs 48% of sunlight (AM1.5G), and a free film 10 nm thick, with its ε averaged over directions, would pass 31% of daylight.", "A sphere of it in water, far smaller than the wavelength, has a cross-section for absorption, in μm² for each μm³, of 16 from 400 to 700 nm and 8.8 from 700 to 1350 nm, as means over photon energy. It has no strong, clear peak between 0.5 and 5 eV, but rises to 64 by 5 eV. The sphere's plasmon needs ε₁ near −3.5 and a small ε₂.", "From 800 to 2500 nm the transitions between bands give a mean ε₂ of 18. Within that range their ε₂ is 52 at 0.5 eV, 18 at 0.75 eV, 13 at 1 eV, 13 at 1.25 eV and 14 at 1.5 eV.", "From 3.25 eV to 3.60 eV, ε₁ is negative for one polarisation and positive for another, and that is the widest of several such stretches. But to count as hyperbolic it has to be larger in size than ε₂ in both, and no such range is 0.05 eV wide. Within that stretch it comes nearest at 3.45 eV, where ε is 0.72 + 12i across c and −0.65 + 11i along c.", "These values are from the mean of the spectra on several k-meshes, whose plasma energies are 3.8, 3.9 and 3.9 eV."]}], "notes_on_the_results": {"notes": ["The free electrons' plasma energy is 4.05 eV (4.4 across c and 3.3 along c). The plasmon is given for light polarised across c, where the crystal conducts best. That polarisation's ε₁ first rises through zero at 1.19 eV, but with an ε₂ of 11 that is too damped to count as a plasmon. The lowest zero that is sharp, or has little loss, is the plasmon at 13.49 eV.", "Up to 8 eV, the mean ε₂ of the transitions between bands has local peaks of 15 at 1.7 eV and 8.8 at 6.1 eV. For light polarised across c, the ε₂ of the transitions between bands is already over 1 at 0.3 eV, the lowest energy that is looked at, so no onset is given. A clear window, in which it stays under 1 just above the plasmon, is looked for only where the plasmon lies under 5 eV.", "At 633 nm, depending on the polarisation, it reflects 46% across c and 44% along c, a contrast of 2 points.", "Between 0.5 and 5 eV, a small sphere of it in water absorbs with its most prominent peak at 1.14 eV, where its cross-section for each volume is 10 μm² per μm³ and ε is −2.1 + 10i for the polarisation that absorbs most. By 5 eV that cross-section has risen further, to 64. The sphere's plasmon needs ε₁ near −3.5 and a small ε₂.", "From 3.81 eV to 4.17 eV, ε₁ is negative for one polarisation and positive for another, and that is the widest of several such stretches. But to count as hyperbolic it has to be larger in size than ε₂ in both, and no such range is 0.05 eV wide. Within that stretch it comes nearest at 4.00 eV, where ε is −1.3 + 9.6i across c and 0.43 + 9.4i along c.", "The remaining notes are on the crystal's structure and ground state.", "The magnetic order is undecided, since the lowest states are too close to rank with confidence."]}, "run_times": {"this_property": ["Our DFT code, r²SCAN single point with independent-particle optics (10 atoms, 484 k-points, 242-point k-mesh for the optics, 147 bands, k·p interpolation between the k-points, spin-polarised): 3.1 min on 4 vCPUs (AMD EPYC)."]}}